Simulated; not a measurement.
{"formula": "Ta4ZnC2As", "space_group": "P-6m2", "property": "optical response and colour of a metal", "method": {"name": "r²SCAN", "program": "dft", "known_error": "In our tests on 21 metals, its reflectance near 633 nm missed the measured one by 4 percentage points in the median, but by 19 to 28 in copper, TiN and AuAl₂, and in an earlier test by 38 in VN."}, "notes": ["The spectrum is that of independent particles, without local fields or spin–orbit coupling. The free electrons' damping isn't calculated, but taken as 0.1 eV. The transitions between bands are smeared by 0.1 eV, and their lifetimes, which would smooth peaks and dips, are left out.", "A reflectance is a flat surface's at normal incidence, and the colour is that of its mirror reflection in daylight. They and ε are means over polarisations. The film is free-standing and has that mean ε, and the sunlight is AM1.5G. The sphere is far smaller than the wavelength, and a value for a range is a mean over photon energy.", "The lowest plasmon is taken as the first energy at which ε₁ rises through zero with an ε₂ under 2, or under 5 if that zero is sharp. The strongest peak of energy loss can lie far higher. Over 8 eV ε₁ often grazes zero, so the plasmon can be many eV wide, and another zero could have counted. Its energy hasn't been tested against measurement."], "values": {"unscreened_plasma_energy_of_free_electrons_eV": 3.6, "least_unscreened_plasma_energy_over_polarisations_eV": 3.49, "polarisation_of_plasmon_and_onset": "none, as they are those of the mean ε", "lowest_plasmon_eV": 21.57, "interband_onset_eV": null, "reflectance_percent": {"450 nm": 47, "550 nm": 49, "633 nm": 52, "650 nm": 53}, "permittivity_at_633_nm": {"ε1": 2.9, "ε2": 21}, "interband_ε2": {"0.5 eV": 44, "0.75 eV": 36, "1 eV": 38, "1.25 eV": 31, "1.5 eV": 25, "2 eV": 21, "3 eV": 16, "5 eV": 10}, "colour_CIELAB": {"L*": 76, "a*": 2, "b*": 3, "C*": 4}, "sunlight_absorbed_by_an_opaque_piece_percent": 45, "daylight_through_a_10_nm_film_percent": 24, "width_of_hyperbolic_range_eV": 0.0, "absorption_of_a_small_sphere_in_water_um2_per_um3": {"400 to 700 nm": 13, "700 to 1350 nm": 4.8}, "mean_interband_ε2_from_800_to_2500_nm": 33}, "structure": {"cell": {"a": 3.227, "c": 12.61}, "sites": [["Ta", "2g", 0, 0, 0.3532], ["Ta", "2h", "1/3", "2/3", 0.1686], ["Zn", "1a", 0, 0, 0], ["C", "2i", "2/3", "1/3", 0.2578], ["As", "1d", "1/3", "2/3", 0.5]], "relaxed_in": "r²SCAN", "starting_structure": "a calculated one from the Open Quantum Materials Database"}, "ground_state": {"method": "r²SCAN", "program": "dft", "energy_above_hull_meV_per_atom": 74, "magnetic_order": "none"}, "notes_on_the_results": {"notes": ["The free electrons' plasma energy is 3.60 eV (3.7 across c and 3.5 along c). The mean ε₁ first rises through zero at 0.66 eV, but with an ε₂ of 35 that is too damped to count as a plasmon. The lowest zero that is sharp, or has little loss, is the plasmon at 21.57 eV.", "The mean ε₂ of the transitions between bands is already over 1 at 0.3 eV, the lowest energy that is looked at, so no onset is given. A clear window, in which it stays under 1 just above the plasmon, is looked for only where the plasmon lies under 5 eV.", "The absorption of a small sphere of it in water has no strong, clear peak between 0.5 and 5 eV, but rises to 48 μm² per μm³ by 5 eV. The sphere's plasmon needs ε₁ near −3.5 and a small ε₂.", "From 4.49 eV to 5.31 eV, ε₁ is negative for one polarisation and positive for another, and that is the widest of several such stretches. But to count as hyperbolic it has to be larger in size than ε₂ in both, and no such range is 0.05 eV wide. Within that stretch it comes nearest at 4.95 eV, where ε is −1.2 + 11i across c and 1.1 + 9.5i along c."]}, "run_times": {"this_property": ["r²SCAN single point with independent-particle optics (8 atoms, 784 k-points, 102 bands, k·p interpolation between the k-points): 78 s on 4 vCPUs (AMD EPYC)."]}}